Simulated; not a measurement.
{"formula": "Ag3Sn", "space_group": "Pmmn", "property": "phonon-limited electrical resistivity", "method": {"name": "Harmonic phonons and their coupling to the electrons by linear response in PBEsol, with spin–orbit coupling, and then the Boltzmann equation, whose result our own script scales to the converged plasma energy", "program": "dft", "known_error": "In our tests on 16 heavy metals it gave 0.6 to 1.3 times the measured resistivities, and typically 0.85 times."}, "notes": ["The mesh of phonons stands for a supercell 11 Å wide. The electrons' smearing of 0.4 eV, with which the phonons were calculated, can hide a weak charge-density wave.", "The resistivity that is given without an axis is the inverse of the conductivity's mean over directions, the mean free path is a mean too, and the plasma energy a root mean square.", "In our tests on 19 superconductors, which were without spin–orbit coupling, λ in PBEsol missed the value inferred from experiment by a factor of 1.4 on average.", "It's in PBEsol since the DFT code's linear response in r²SCAN doesn't take spin–orbit coupling.", "The remaining notes are on the crystal's structure and ground state.", "r²SCAN puts grey tin, the reference for Sn, about 0.1 eV per atom too far below white tin, the metal (against the real difference in Mehl et al., arXiv:2010.07168). So a metal's formation energy can be about 0.1 eV too high for each Sn atom, as our fit to measured intermetallics also finds, with a wide scatter. That changes its energy above the hull only where elemental Sn is a competing phase."], "caution": "Some of these results are doubtful; see the notes after them.", "values": {"resistivity_300K_microohm_cm": 9.0, "resistivity_by_axis_300K_microohm_cm": {"a": 7.5, "b": 9.3, "c": 11}, "resistivity_rise_300K_percent_per_K": 0.34, "resistivity_77K_microohm_cm": 1.9, "resistivity_of_8nm_wire_along_best_of_three_axes_300K_microohm_cm": 19, "current_weighted_mean_free_path_300K_nm": 14, "drude_lifetime_300K_fs": 13, "electronic_thermal_conductivity_by_wiedemann_franz_300K_W_per_m_K": 81, "plasma_energy_eV": 6.5, "plasma_energy_by_axis_eV": {"a": 7.1, "b": 6.4, "c": 6.0}, "root_mean_square_fermi_speed_1e6_m_per_s": 1.05, "states_of_both_spins_at_fermi_level_per_eV_per_atom": 0.26, "electron_phonon_coupling_lambda": 0.31, "transport_electron_phonon_coupling": 0.32, "phonon_energy_below_which_half_of_the_transport_coupling_lies_meV": 9.5, "phonon_energy_below_which_half_of_the_resistivity_at_77K_lies_meV": 9.2}, "measured": ["Measured: resistivity 12.5 μΩ cm (Cu3Ti type (oP8))."], "structure": {"origin_choice": 2, "cell": {"a": 4.801, "b": 6.005, "c": 5.219}, "sites": [["Ag", "2a", 0.25, 0.25, 0.1731], ["Ag", "4e", 0.25, 0.0004, 0.6623], ["Sn", "2b", 0.25, 0.75, 0.1679]], "relaxed_in": "r²SCAN", "starting_structure": "a measured one from the Crystallography Open Database"}, "ground_state": {"method": "r²SCAN", "program": "dft", "energy_above_hull_meV_per_atom": 19, "magnetic_order": "none"}, "notes_on_the_results": {"notes": ["The values aren't for the structure given, but for the one to which it relaxes again in PBEsol without spin–orbit coupling, where its volume is 3.4% smaller.", "In μΩ cm, the resistivity is 1207 times the transport coupling, λ_tr, over the square of the plasma energy in eV, times 0.98 for how fully 300 K excites the phonons, and times 1.00 for the rest: the current favours the states that scatter least, and the bands change within kT of the Fermi level. The rise with temperature and the value at 77 K are by Ziman's formula, which at 77 K lay 10 to 80% above the full Boltzmann equation in our tests.", "The wire is a square one along a, the best of three directions at right angles, whose walls scatter every electron diffusely. Wires in other directions may differ: in our two tests on cubic metals, they gave up to 7% more in NiAl, and about twice as much in ReO₃.", "The mean free path isn't scaled to the converged plasma energy, and its convergence with the mesh for the Fermi surface wasn't checked. With an eighth of the points on the mesh for the Fermi surface, the resistivity comes out 4% higher, and changes by up to 5% along single directions, and the wire's differs by 3%. The full mesh's density of states is within 3% of the converged one. The phonons' own mesh wasn't refined. The phonons were calculated directly at only some of the wavevectors that would double the primitive cell, so an instability there could be missed. They are only interpolated at q = (0, 0.5, 0), q = (0, 0.5, 0.5), q = (0.5, 0.5, 0) and q = (0.5, 0.5, 0.5) in the reciprocal axes of the cell that is given."]}, "run_times": {"this_property": ["PBEsol single point, 2 runs (8 atoms): 8 s (72 k-points) and 8 s (588 k-points) on 4 vCPUs (AMD EPYC).", "PBEsol relaxation, 2 runs (8 atoms, 6 steps): 15 s (252 k-points) and 17 s (588 k-points) on 4 vCPUs (AMD EPYC 9R45).", "PBEsol+SOC DFPT electron–phonon coupling with its ground state, Boltzmann resistivity and Eliashberg equations (8 atoms, 216 k-points, 8-point q-mesh, 4,096-point fine k- and q-mesh): 94 min on 60 vCPUs (AMD EPYC).", "Together these used 94 vCPU-hours."]}}